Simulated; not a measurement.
{"formula": "K6AlSb3", "space_group": "P2_1/m", "property": "Mössbauer parameters", "of": {"nucleus": "121Sb"}, "method": {"name": "r²SCAN+rVV10", "program": "dft", "known_error": "In our tests its isomer shifts missed 16 measured ones by 0.5 mm/s on average, and its quadrupole couplings missed 83 measured ones of various elements, three of them Sb's, by 10% in the median."}, "notes": ["The parameters are for atoms at rest. Velocities are for the γ ray of 37.13 keV. The coupling is eQVzz, for the ground level's tabulated quadrupole moment Q of −543 mb (Stone, IAEA, INDC(NDS)-0833, 2021). A site's number counts its element's sites in the structure's order.", "The isomer shift is against InSb, from the density at the nucleus by a straight line that is fitted to the measured shifts of 16 sites. In our tests that line put InSb itself at +0.47 mm/s, and not at zero. How well it ranks similar crystals hasn't been tested.", "Spin–orbit coupling is left out, which can move the gradients at and beside Sb. In our tests it moved some heavy elements' by next to nothing, and Bi's in Bi₂Se₃ by over half.", "Where the asymmetry is near 1, the signs and Vzz's axis say little.", "The remaining notes are on the crystal's structure and ground state.", "Without spin–orbit coupling, a narrow gap in r²SCAN+rVV10 of a compound of Sb, Te, Hg or Tl can be too wide as well as too narrow."], "structure": {"cell": {"a": 10.292, "b": 5.967, "c": 11.933, "beta": 100.57}, "sites": [["K", "2e", 0.0401, 0.25, 0.0773], ["K", "2e", 0.0531, 0.25, 0.4549], ["K", "2e", 0.3661, 0.25, 0.9804], ["K", "2e", 0.3815, 0.25, 0.3283], ["K", "2e", 0.4073, 0.25, 0.633], ["K", "2e", 0.7481, 0.25, 0.2147], ["Al", "2e", 0.8212, 0.25, 0.72], ["Sb", "2e", 0.0765, 0.25, 0.7755], ["Sb", "2e", 0.6696, 0.25, 0.8775], ["Sb", "2e", 0.7107, 0.25, 0.5055]], "relaxed_in": "r²SCAN+rVV10", "starting_structure": "a guess, made by putting other elements into another crystal's structure, and relaxing or resizing it with learned potentials"}, "values": {"sites": {"Sb1": {"isomer_shift_mm_per_s": 0.99, "quadrupole_coupling_mm_per_s": 6.32, "Vzz_1e21_V_per_m2": -14.4, "asymmetry": 0.46, "Vzz_axis": "along c"}, "Sb2": {"isomer_shift_mm_per_s": 0.86, "quadrupole_coupling_mm_per_s": 4.58, "Vzz_1e21_V_per_m2": -10.4, "asymmetry": 0.9, "Vzz_axis": "at 81° to its shortest bond (to Al)"}, "Sb3": {"isomer_shift_mm_per_s": 1.13, "quadrupole_coupling_mm_per_s": 6.92, "Vzz_1e21_V_per_m2": -15.8, "asymmetry": 0.62, "Vzz_axis": "at 88° to its shortest bond (to Al)"}}, "mean_isomer_shift_mm_per_s": 0.99}, "ground_state": {"method": "r²SCAN+rVV10", "program": "dft", "energy_above_hull_meV_per_atom": 0, "magnetic_order": "none"}, "notes_on_the_results": {"notes": ["By Löwdin's projections, Sb1's valence shell holds 1.65 s and 4.47 p electrons, of which the p orbital along the axis of Vzz holds 1.66 electrons, and the two across it 1.41 each on average; Sb2's valence shell holds 1.67 s and 4.47 p electrons, of which the p orbital along the axis of Vzz holds 1.63 electrons, and the two across it 1.42 each on average; Sb3's valence shell holds 1.65 s and 4.52 p electrons, of which the p orbital along the axis of Vzz holds 1.68 electrons, and the two across it 1.42 each on average. These counts move charge from anions to cations, so they compare only between sites with like neighbours, and to about 0.03 electron. In our tests such counts followed large changes of a gradient, but not always those of about 10%. In a few test crystals an s electron was worth about −19 mm/s of shift, and a p electron +1."]}, "run_times": {"this_property": ["r²SCAN+rVV10 single point with electric field gradients (20 atoms, 60 k-points): 21 s on 16 vCPUs (Intel Xeon).", "r²SCAN+rVV10 single point (20 atoms, 60 k-points): 35 s on 16 vCPUs (Intel Xeon).", "Together these used 15 vCPU-minutes."]}}